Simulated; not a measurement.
{"formula": "Mg2SiO4", "space_group": "Pnma", "property": "an insulator's gap by self-consistent GW, with excitons in the screening", "method": {"name": "QSGW with the vertex, starting from the crystal as relaxed in r²SCAN", "program": "VASP 6.6.1; our DFT code", "as_run": ["QSGW with the vertex, by VASP on top of our DFT code's G₀W₀, on the structure that r²SCAN relaxed in our DFT code, without spin–orbit coupling or phonons. Starting from HSE06, the levels and orbitals are iterated in both G and the screening, first plainly and then with the attraction between electrons and holes in the screening."], "by_quantity": ["band gap, least direct gap: QSGW with the vertex"], "in_general": "Quasiparticle self-consistent GW, with a vertex that adds the attraction between electrons and holes to its screening, and so removes most of plain QSGW's excess. A like method missed measured gaps by 0.3 eV on average over 101 crystals (Großmann and colleagues, 2025). Spin–orbit coupling and phonons, which both narrow gaps, are left out. Our DFT code calculates the first step and VASP the further cycles. Our own scripts extrapolate the first step in plane waves and k-points, add the cycles' change, corrected for their coarse mesh, and interpolate onto denser bands.", "caveats": ["The vertex's step is from 4 k-points, with 64 filled bands and 39 empty ones. The numerical error is about ±0.40 eV, its largest part from the vertex's bands and cycles."]}, "notes": ["QSGW with the vertex, by VASP on top of our DFT code's G₀W₀, on the structure that r²SCAN relaxed in our DFT code, without spin–orbit coupling or phonons. Starting from HSE06, the levels and orbitals are iterated in both G and the screening, first plainly and then with the attraction between electrons and holes in the screening.", "The attraction between electrons and holes makes the electrons screen more strongly, and that is what narrows the gap."], "structure": {"cell": {"a": 10.183, "b": 5.974, "c": 4.752}, "sites": [["Mg", "4a", 0, 0, 0], ["Mg", "4c", 0.2233, 0.25, 0.4911], ["Si", "4c", 0.4062, 0.25, 0.9259], ["O", "4c", 0.0535, 0.25, 0.722], ["O", "4c", 0.4084, 0.25, 0.266], ["O", "8d", 0.163, 0.5326, 0.2765]], "relaxed_in": "r²SCAN", "starting_structure": "a measured one from the Crystallography Open Database"}, "values": {"band_gap_by_QSGW_with_the_vertex_in_eV": 9.48, "least_direct_gap_by_QSGW_with_the_vertex_in_eV": 9.48}, "notes_on_the_results": {"notes": ["Band gap by QSGW with the vertex: 9.48 eV, direct, at Γ.", "Between the two edge states HSE06 gives a gap of 6.69 eV, one step of GW from it gives 8.81, QSGW gives 9.97 and QSGW with the vertex gives 9.48."], "on_the_method": {"uncertainty_of_the_calculation": {"band gap": "0.4 eV"}}}, "run_times": {"this_calculation": ["Our DFT code, G₀W₀@HSE06 quasiparticle energies with their ground state (28 atoms, 8 k-points, 753 bands, 100 eV screening cutoff): 2.5 h on 4 vCPUs (Intel Xeon).", "Our DFT code, G₀W₀@HSE06 quasiparticle energies with their ground state (28 atoms, 24 k-points, 753 bands, 100 eV screening cutoff): 41 min on 16 vCPUs (Intel Xeon).", "Our DFT code, G₀W₀@r²SCAN quasiparticle energies with their ground state, 3 runs (28 atoms, 2 k-points): from 76 s (753 bands, 100 eV screening cutoff) to 7.3 min (1,487 bands, 165 eV screening cutoff) on 4 vCPUs (Intel Xeon), summing to 11 min.", "Our DFT code, G₀W₀@r²SCAN quasiparticle energies with their ground state (28 atoms, 2 k-points, 2,848 bands, 260 eV screening cutoff): 7.6 min on 16 vCPUs (AMD EPYC).", "Our DFT code, r²SCAN single point with band energies, 2 runs (28 atoms, 36 k-points): 5 s (bands at 2 k-points) and 15 s (bands at 7 k-points) on 4 vCPUs."]}}